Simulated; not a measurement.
{"series": "on hydroxylated α-Al₂O₃(0001), with 15.3 bridging OH per nm²: SiMe₂L₂ binds at O–H and loses L as HL", "what_changes": "the ligand L", "about": "These values are gathered from the members' own records, and the series may have further members that aren't given here. A pair of members is compared in the methods that have both. The methods disagree on it if two put it in opposite orders, each by more than any stated margin, and it's otherwise too close to tell if one is within that margin. Signs are counted likewise. A percentage is null where the mean size is within the margin. Agreement between methods doesn't show that they're right.", "quantities": [{"quantity": "the barrier from the lowest earlier minimum on the surface to the saddle, in eV", "methods_and_checks": ["Plane-wave PAW DFT on slabs in VASP 6.6.1, with no zero-point terms. A learned potential proposed the structures, r²SCAN+rVV10 converged them, and any other method is a single point on those. This sort of step missed our check against measurements. Against 4 measured apparent activation energies, of silanes with silica's OH and of water with Al–CH₃, with zero-point terms added, r²SCAN+rVV10 was off by 0.27 eV on average (31% of their mean size), and too low in 2. On the same structures the error was 0.26 eV (30%) in HSE06-D3(BJ), 0.28 eV (33%) in rev-vdW-DF2, 0.48 eV (56%) in RPBE. Of 5 differences over 0.3 eV between those cases, r²SCAN+rVV10 had the right sign in 3, and was off by 0.45 eV (55%) on average. One reference was measured in supercritical CO₂, and one is our slope through two measured rates. No barrier of a metal precursor, or on a nitride, was checked. As a rough test of energies, one molecule's ligand exchanges in r²SCAN+rVV10 released this share of a whole cycle's measured heat, which includes the film's condensation: 72% for Al₂O₃. These checks, and any counts of repeated searches, are from calculations in our DFT code, another code. On our DFT code's structures for 81 cases, VASP's barriers and energies differed from that code's by a mean 0.016 eV in r²SCAN+rVV10 (1.4% of their mean size), by 0.009 eV or less in HSE06-D3(BJ) and RPBE (under 1%), and by 0.031 eV in rev-vdW-DF2 (3%). In the 38 quickest of 64 cases that were repeated whole, r²SCAN+rVV10's values differed by a median 0.013 eV (1%). But three of those searches ended with another path or site, and had values up to fourfold, or 1.5 eV, apart. RPBE has no dispersion term, so can put a state that dispersion binds, as it does a large adsorbed molecule, far too high. The methods' agreement is therefore also counted without it."], "members": [{"member": "Cl", "note": "Its value was withheld."}, {"member": "H", "note": "Its own record lists a doubt. Its saddle is very loose, or another motion's.", "r²SCAN+rVV10": 1.36, "HSE06-D3(BJ)": 1.36, "rev-vdW-DF2": 1.33, "RPBE": 1.84}, {"member": "OMe", "note": "Its own record lists a doubt.", "r²SCAN+rVV10": 1.34, "HSE06-D3(BJ)": 1.39, "rev-vdW-DF2": 1.24, "RPBE": 2.02}], "agreement": {"margin": 0.03, "all methods but RPBE": {"on_each_member's_sign": {"agree": 2, "disagree": 0}, "on_each_pair's_order": {"agree": 0, "disagree": 0, "too_close_to_tell": 1}}, "all methods": {"on_each_member's_sign": {"agree": 2, "disagree": 0}, "on_each_pair's_order": {"agree": 0, "disagree": 1}}, "HSE06-D3(BJ) against r²SCAN+rVV10": {"on_each_member's_sign": {"agree": 2, "disagree": 0}, "on_each_pair's_order": {"agree": 0, "disagree": 0, "too_close_to_tell": 1}, "mean_difference": 0.025, "mean_absolute_difference_as_percent_of_the_mean_size": 1.9, "mean_absolute_difference_in_changes_between_members_as_percent_of_their_mean_size": null}, "rev-vdW-DF2 against r²SCAN+rVV10": {"on_each_member's_sign": {"agree": 2, "disagree": 0}, "on_each_pair's_order": {"agree": 0, "disagree": 0, "too_close_to_tell": 1}, "mean_difference": -0.065, "mean_absolute_difference_as_percent_of_the_mean_size": 4.8, "mean_absolute_difference_in_changes_between_members_as_percent_of_their_mean_size": null}, "RPBE against r²SCAN+rVV10": {"on_each_member's_sign": {"agree": 2, "disagree": 0}, "on_each_pair's_order": {"agree": 0, "disagree": 0, "too_close_to_tell": 1}, "mean_difference": 0.58, "mean_absolute_difference_as_percent_of_the_mean_size": 43.0, "mean_absolute_difference_in_changes_between_members_as_percent_of_their_mean_size": null}}}, {"quantity": "the largest rise on the whole way from the reactants to the products, any desorption included, in eV", "methods_and_checks": ["Plane-wave PAW DFT on slabs in VASP 6.6.1, with no zero-point terms. A learned potential proposed the structures, r²SCAN+rVV10 converged them, and any other method is a single point on those. This sort of step missed our check against measurements. Against 4 measured apparent activation energies, of silanes with silica's OH and of water with Al–CH₃, with zero-point terms added, r²SCAN+rVV10 was off by 0.27 eV on average (31% of their mean size), and too low in 2. On the same structures the error was 0.26 eV (30%) in HSE06-D3(BJ), 0.28 eV (33%) in rev-vdW-DF2, 0.48 eV (56%) in RPBE. Of 5 differences over 0.3 eV between those cases, r²SCAN+rVV10 had the right sign in 3, and was off by 0.45 eV (55%) on average. One reference was measured in supercritical CO₂, and one is our slope through two measured rates. No barrier of a metal precursor, or on a nitride, was checked. As a rough test of energies, one molecule's ligand exchanges in r²SCAN+rVV10 released this share of a whole cycle's measured heat, which includes the film's condensation: 72% for Al₂O₃. These checks, and any counts of repeated searches, are from calculations in our DFT code, another code. On our DFT code's structures for 81 cases, VASP's barriers and energies differed from that code's by a mean 0.016 eV in r²SCAN+rVV10 (1.4% of their mean size), by 0.009 eV or less in HSE06-D3(BJ) and RPBE (under 1%), and by 0.031 eV in rev-vdW-DF2 (3%). In the 38 quickest of 64 cases that were repeated whole, r²SCAN+rVV10's values differed by a median 0.013 eV (1%). But three of those searches ended with another path or site, and had values up to fourfold, or 1.5 eV, apart. RPBE has no dispersion term, so can put a state that dispersion binds, as it does a large adsorbed molecule, far too high. The methods' agreement is therefore also counted without it."], "members": [{"member": "Cl", "note": "Its value was withheld."}, {"member": "H", "note": "Its own record lists a doubt. Its saddle is very loose, or another motion's.", "r²SCAN+rVV10": 1.36, "HSE06-D3(BJ)": 1.36, "rev-vdW-DF2": 1.33, "RPBE": 2.03}, {"member": "OMe", "note": "Its own record lists a doubt.", "r²SCAN+rVV10": 1.34, "HSE06-D3(BJ)": 1.39, "rev-vdW-DF2": 1.24, "RPBE": 2.25}], "agreement": {"margin": 0.03, "all methods but RPBE": {"on_each_member's_sign": {"agree": 2, "disagree": 0}, "on_each_pair's_order": {"agree": 0, "disagree": 0, "too_close_to_tell": 1}}, "all methods": {"on_each_member's_sign": {"agree": 2, "disagree": 0}, "on_each_pair's_order": {"agree": 0, "disagree": 1}}, "HSE06-D3(BJ) against r²SCAN+rVV10": {"on_each_member's_sign": {"agree": 2, "disagree": 0}, "on_each_pair's_order": {"agree": 0, "disagree": 0, "too_close_to_tell": 1}, "mean_difference": 0.025, "mean_absolute_difference_as_percent_of_the_mean_size": 1.9, "mean_absolute_difference_in_changes_between_members_as_percent_of_their_mean_size": null}, "rev-vdW-DF2 against r²SCAN+rVV10": {"on_each_member's_sign": {"agree": 2, "disagree": 0}, "on_each_pair's_order": {"agree": 0, "disagree": 0, "too_close_to_tell": 1}, "mean_difference": -0.065, "mean_absolute_difference_as_percent_of_the_mean_size": 4.8, "mean_absolute_difference_in_changes_between_members_as_percent_of_their_mean_size": null}, "RPBE against r²SCAN+rVV10": {"on_each_member's_sign": {"agree": 2, "disagree": 0}, "on_each_pair's_order": {"agree": 0, "disagree": 0, "too_close_to_tell": 1}, "mean_difference": 0.79, "mean_absolute_difference_as_percent_of_the_mean_size": 58.5, "mean_absolute_difference_in_changes_between_members_as_percent_of_their_mean_size": null}}}, {"quantity": "the saddle's energy from the gas, in eV", "methods_and_checks": ["Plane-wave PAW DFT on slabs in VASP 6.6.1, with no zero-point terms. A learned potential proposed the structures, r²SCAN+rVV10 converged them, and any other method is a single point on those. This sort of step missed our check against measurements. Against 4 measured apparent activation energies, of silanes with silica's OH and of water with Al–CH₃, with zero-point terms added, r²SCAN+rVV10 was off by 0.27 eV on average (31% of their mean size), and too low in 2. On the same structures the error was 0.26 eV (30%) in HSE06-D3(BJ), 0.28 eV (33%) in rev-vdW-DF2, 0.48 eV (56%) in RPBE. Of 5 differences over 0.3 eV between those cases, r²SCAN+rVV10 had the right sign in 3, and was off by 0.45 eV (55%) on average. One reference was measured in supercritical CO₂, and one is our slope through two measured rates. No barrier of a metal precursor, or on a nitride, was checked. As a rough test of energies, one molecule's ligand exchanges in r²SCAN+rVV10 released this share of a whole cycle's measured heat, which includes the film's condensation: 72% for Al₂O₃. These checks, and any counts of repeated searches, are from calculations in our DFT code, another code. On our DFT code's structures for 81 cases, VASP's barriers and energies differed from that code's by a mean 0.016 eV in r²SCAN+rVV10 (1.4% of their mean size), by 0.009 eV or less in HSE06-D3(BJ) and RPBE (under 1%), and by 0.031 eV in rev-vdW-DF2 (3%). In the 38 quickest of 64 cases that were repeated whole, r²SCAN+rVV10's values differed by a median 0.013 eV (1%). But three of those searches ended with another path or site, and had values up to fourfold, or 1.5 eV, apart. RPBE has no dispersion term, so can put a state that dispersion binds, as it does a large adsorbed molecule, far too high. The methods' agreement is therefore also counted without it."], "members": [{"member": "Cl", "note": "Its value was withheld."}, {"member": "H", "note": "Its own record lists a doubt. Its saddle is very loose, or another motion's.", "r²SCAN+rVV10": 0.94, "HSE06-D3(BJ)": 0.85, "rev-vdW-DF2": 0.93, "RPBE": 2.03}, {"member": "OMe", "note": "Its own record lists a doubt.", "r²SCAN+rVV10": 0.52, "HSE06-D3(BJ)": 0.49, "rev-vdW-DF2": 0.48, "RPBE": 2.25}], "agreement": {"margin": 0.03, "all methods but RPBE": {"on_each_member's_sign": {"agree": 2, "disagree": 0}, "on_each_pair's_order": {"agree": 1, "disagree": 0}}, "all methods": {"on_each_member's_sign": {"agree": 2, "disagree": 0}, "on_each_pair's_order": {"agree": 0, "disagree": 1}}, "HSE06-D3(BJ) against r²SCAN+rVV10": {"on_each_member's_sign": {"agree": 2, "disagree": 0}, "on_each_pair's_order": {"agree": 1, "disagree": 0}, "mean_difference": -0.06, "mean_absolute_difference_as_percent_of_the_mean_size": 8.2, "mean_absolute_difference_in_changes_between_members_as_percent_of_their_mean_size": 14.3}, "rev-vdW-DF2 against r²SCAN+rVV10": {"on_each_member's_sign": {"agree": 2, "disagree": 0}, "on_each_pair's_order": {"agree": 1, "disagree": 0}, "mean_difference": -0.025, "mean_absolute_difference_as_percent_of_the_mean_size": 3.4, "mean_absolute_difference_in_changes_between_members_as_percent_of_their_mean_size": 7.1}, "RPBE against r²SCAN+rVV10": {"on_each_member's_sign": {"agree": 2, "disagree": 0}, "on_each_pair's_order": {"agree": 0, "disagree": 1}, "mean_difference": 1.41, "mean_absolute_difference_as_percent_of_the_mean_size": 193.2, "mean_absolute_difference_in_changes_between_members_as_percent_of_their_mean_size": 152.4}}}, {"quantity": "the adsorption energy, in eV", "methods_and_checks": ["Plane-wave PAW DFT on slabs in VASP 6.6.1, with no zero-point terms. A learned potential proposed the structures, r²SCAN+rVV10 converged them, and any other method is a single point on those. This sort of step missed our check against measurements. Against 4 measured apparent activation energies, of silanes with silica's OH and of water with Al–CH₃, with zero-point terms added, r²SCAN+rVV10 was off by 0.27 eV on average (31% of their mean size), and too low in 2. On the same structures the error was 0.26 eV (30%) in HSE06-D3(BJ), 0.28 eV (33%) in rev-vdW-DF2, 0.48 eV (56%) in RPBE. Of 5 differences over 0.3 eV between those cases, r²SCAN+rVV10 had the right sign in 3, and was off by 0.45 eV (55%) on average. One reference was measured in supercritical CO₂, and one is our slope through two measured rates. No barrier of a metal precursor, or on a nitride, was checked. As a rough test of energies, one molecule's ligand exchanges in r²SCAN+rVV10 released this share of a whole cycle's measured heat, which includes the film's condensation: 72% for Al₂O₃. These checks, and any counts of repeated searches, are from calculations in our DFT code, another code. On our DFT code's structures for 81 cases, VASP's barriers and energies differed from that code's by a mean 0.016 eV in r²SCAN+rVV10 (1.4% of their mean size), by 0.009 eV or less in HSE06-D3(BJ) and RPBE (under 1%), and by 0.031 eV in rev-vdW-DF2 (3%). In the 38 quickest of 64 cases that were repeated whole, r²SCAN+rVV10's values differed by a median 0.013 eV (1%). But three of those searches ended with another path or site, and had values up to fourfold, or 1.5 eV, apart. RPBE has no dispersion term, so can put a state that dispersion binds, as it does a large adsorbed molecule, far too high. The methods' agreement is therefore also counted without it."], "members": [{"member": "Cl", "note": "Its own record lists a doubt.", "r²SCAN+rVV10": -0.55, "HSE06-D3(BJ)": -0.66, "rev-vdW-DF2": -0.51, "RPBE": 0.15}, {"member": "H", "note": "Its own record lists a doubt.", "r²SCAN+rVV10": -0.42, "HSE06-D3(BJ)": -0.5, "rev-vdW-DF2": -0.39, "RPBE": 0.19}, {"member": "OMe", "note": "Its own record lists a doubt.", "r²SCAN+rVV10": -0.82, "HSE06-D3(BJ)": -0.9, "rev-vdW-DF2": -0.76, "RPBE": 0.22}], "agreement": {"margin": 0.03, "all methods but RPBE": {"on_each_member's_sign": {"agree": 3, "disagree": 0}, "on_each_pair's_order": {"agree": 3, "disagree": 0}}, "all methods": {"on_each_member's_sign": {"agree": 0, "disagree": 3}, "on_each_pair's_order": {"agree": 1, "disagree": 1, "too_close_to_tell": 1}}, "HSE06-D3(BJ) against r²SCAN+rVV10": {"on_each_member's_sign": {"agree": 3, "disagree": 0}, "on_each_pair's_order": {"agree": 3, "disagree": 0}, "mean_difference": -0.09, "mean_absolute_difference_as_percent_of_the_mean_size": 15.1, "mean_absolute_difference_in_changes_between_members_as_percent_of_their_mean_size": 7.5}, "rev-vdW-DF2 against r²SCAN+rVV10": {"on_each_member's_sign": {"agree": 3, "disagree": 0}, "on_each_pair's_order": {"agree": 3, "disagree": 0}, "mean_difference": 0.0433, "mean_absolute_difference_as_percent_of_the_mean_size": 7.3, "mean_absolute_difference_in_changes_between_members_as_percent_of_their_mean_size": 7.5}, "RPBE against r²SCAN+rVV10": {"on_each_member's_sign": {"agree": 0, "disagree": 3}, "on_each_pair's_order": {"agree": 1, "disagree": 1, "too_close_to_tell": 1}, "mean_difference": 0.783, "mean_absolute_difference_as_percent_of_the_mean_size": 131.3, "mean_absolute_difference_in_changes_between_members_as_percent_of_their_mean_size": 107.5}}}, {"quantity": "the reaction energy, in eV"}]}